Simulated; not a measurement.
{"formula": "K5O2I", "space_group": "Cmcm", "property": "Bader charges", "method": {"name": "r²SCAN+rVV10, with Bader's analysis of the density", "program": "our DFT code", "known_error": "In our tests on over 100 crystals, our DFT code's and VASP's mean charges of an element differed by 0.01 e in the median, and by about 0.3 e at most, in perchlorates, where our DFT code's match a calculation with all the electrons."}, "notes": ["A Bader charge is not an oxidation state: in a salt it's usually smaller, and in an alloy it also counts how the atoms share the space.", "Our own script averages the atoms' charges, and gives any maximum of the density on a bond between two like atoms of a non-metal or metalloid to those atoms.", "The values leave out spin–orbit coupling."], "caution": "The crystal's structure or ground state is in some doubt; see the notes after the results.", "values": {"mean_charges_e": {"K": 0.77, "O": -1.51, "I": -0.84}, "mean_basin_volumes_Å3": {"K": 23.4, "O": 24.4, "I": 60.5}}, "structure": {"cell": {"a": 5.41, "b": 12.733, "c": 13.794}, "sites": [["K", "4c", 0, 0.1808, 0.25], ["K", "8f", 0, 0.0479, 0.6021], ["K", "8f", 0, 0.3251, 0.5319], ["O", "8f", 0, 0.1457, 0.06], ["I", "4c", 0, 0.4645, 0.25]], "relaxed_in": "r²SCAN+rVV10", "starting_structure": "a calculated one from the Alexandria database"}, "ground_state": {"method": "r²SCAN+rVV10", "program": "our DFT code", "energy_above_hull_meV_per_atom": 87, "magnetic_order": "none"}, "notes_on_the_results": {"notes": ["The basins leave out 5% of the cell, where the density is under 0.001 electrons per bohr³.", "The remaining notes are on the crystal's structure and ground state.", "At its size, the gap in r²SCAN+rVV10 is typically 20 to 40% too narrow, by our tests, and can be under half the real one."]}, "run_times": {"this_property": ["Our DFT code, r²SCAN+rVV10 single point with Bader charges (16 atoms, 80 k-points): 12 s on 16 vCPUs (Intel Xeon)."]}}